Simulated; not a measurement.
{"formula": "Fe6CoSi", "space_group": "P4/mmm", "property": "surface energy and work function", "of": {"face": "(1 0 1)", "termination": "half a plane of Fe, with 2 Fe at 0.82 Å and CoSi at 1.64 Å beneath it as cut"}, "method": {"name": "r²SCAN on a slab", "program": "dft", "known_error": "In our r²SCAN tests on four faces of Fe and Ni, work functions were 0.25 to 1.0 eV too low, and Fe's mean surface energy matched measurement; other magnets' are untested."}, "notes": ["The slab was started in the crystal's magnetic order, and no other was tried at the face.", "The surface stress is rough: in our test on one face of a metal, it went from 0.8 to 1.9 N/m with the mesh and the thickness.", "The moments are sizes, for each element's outermost atoms, however deep those lie. Each is within a sphere whose radius is about 0.4 of its atom's shortest bond, so a change in that bond at the face changes the value by that alone.", "The cut leaves half of one plane on each side, and a face that ends in a whole plane can have very different values.", "The slab is bare and stoichiometric. A learned potential (PET-OMat) chose its cut and starting positions, from which r²SCAN relaxed it. A reconstruction may have been missed, and no other thickness was tried.", "The remaining notes are on the crystal's structure and ground state.", "r²SCAN puts the magnetic metals Cr, Fe and Co too low in energy beside many of their compounds, so one that has been made can seem unstable, most of all where that element is among its competing phases.", "r²SCAN can give a metal moments that are too large, or that the real one lacks, and can choose the wrong order."], "values": {"surface_energy_J_per_m2": 2.61, "work_function_eV": 3.77, "tensile_surface_stress_averaged_over_directions_N_per_m": 1.5, "outer_atoms_move_out_from_slab_middle_A": {"Fe": -0.19}, "moment_within_spheres_of_topmost_atoms_μB": {"Fe": 2.88, "Co": 1.97}, "their_moment_within_spheres_in_the_crystal_μB": {"Fe": 2.62, "Co": 2.02}}, "structure": {"cell": {"a": 3.972, "c": 5.785}, "sites": [["Fe", "1a", 0, 0, 0], ["Fe", "1d", 0.5, 0.5, 0.5], ["Fe", "4i", 0, 0.5, 0.2549], ["Co", "1b", 0, 0, 0.5], ["Si", "1c", 0.5, 0.5, 0]], "relaxed_in": "r²SCAN", "starting_structure": "a calculated one from the Open Quantum Materials Database", "slab": {"atoms": 64, "thickness_A": 13.1, "surface_cell": {"a": 7.02, "b": 7.95, "gamma": 90.0}}}, "ground_state": {"method": "r²SCAN", "program": "dft", "energy_above_hull_meV_per_atom": 29, "magnetic_order": "ferromagnetic"}, "notes_on_the_results": {"notes": ["The cut breaks 46.6 Fe–Fe (2.44 to 2.84 Å), 17.9 Fe–Co (2.44 to 2.89 Å) and 17.9 Fe–Si (2.47 to 2.89 Å) bonds per nm², for the two new faces together.", "Another cut of this face gives 2.61 J/m², as the mean of its two sides.", "Another cut of this face gives 2.58 J/m², as the mean of its two sides."]}, "run_times": {"this_property": ["The learned potential PET-OMat, first guess at the structure, which DFT may not use (8 atoms): 7 s on 4 vCPUs (Intel Xeon).", "The learned potential PET-OMat, screening and relaxations of candidate slabs, 4 runs (at most 96 atoms): from 24 s (1 face) to 3.4 min (13 faces) on 16 vCPUs, summing to 5.1 min.", "r²SCAN relaxation in a fixed cell (24 atoms, 70 k-points, spin-polarised, cell with vacuum, 4 steps): 7.2 min on 4 vCPUs (Intel Xeon Platinum 8488C).", "r²SCAN relaxation in a fixed cell, 4 runs (spin-polarised, cell with vacuum): from 36 s (16 atoms, 100 k-points, 4 steps) to 6.8 min (64 atoms, 30 k-points, 5 steps) on 16 vCPUs, summing to 15 min.", "r²SCAN single point (24 atoms, 140 k-points, spin-polarised, cell with vacuum): 6 s on one H100 GPU.", "r²SCAN single point, 6 runs (spin-polarised): from 46 s (16 atoms, 196 k-points, cell with vacuum) to 7.6 min (64 atoms, 56 k-points, cell with vacuum) on 16 vCPUs, summing to 18 min.", "r²SCAN single point, 2 runs (8 atoms, spin-polarised): 36 s (2,352 k-points) and 2.0 min (2,380 k-points) on 4 vCPUs.", "Together these used 11 vCPU-hours and 6 s of an H100.", "These runs were for 5 cuts of its faces together."]}}